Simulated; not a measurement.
{"formula": "Y2PbAt2", "space_group": "R-3m", "property": "band gap", "method": {"name": "HSE06, without phonons or spin–orbit coupling, but for the values that name the coupling", "program": "dft", "known_error": "In our tests on ten halides of Tl or Pb, HSE06 without spin–orbit coupling missed the measured gap by 0.3 eV on average, either way."}, "notes": ["The change that spin–orbit coupling makes to the gap is from HSE06 made self-consistent with it.", "In our tests on five halides of Tl or Pb, HSE06's gap with the coupling was 0.4 to 1.0 eV narrower than the measured one.", "Coordinates of k are in the reciprocal axes of the conventional cell.", "The remaining notes are on the crystal's structure and ground state.", "Nearly all the compounds of At from which the hull is built are copies of like elements' compounds, so a missing competing phase is likelier than usual.", "Spin–orbit coupling, left out unless a result names it, is strong in At. In our r²SCAN tests it raised four astatides' formation energies by 0.2 eV per At atom, lowered KAtF₄'s by as much, and narrowed the astatides' gaps by up to 0.9 eV."], "caution": "Some of these results are doubtful; see the notes after them.", "values": {"band_gap_eV": 0.43, "gap_type": "indirect", "valence_top_at": "Γ", "conduction_bottom_at": "zone-boundary point k = (0.5, 0, 0.5)", "least_direct_gap_eV": 1.02, "least_direct_gap_at": "zone-boundary point k = (0.5, 0, 0.5)", "band_gap_with_spin_orbit_eV": 0.0}, "structure": {"cell": {"a": 4.43, "c": 32.565}, "sites": [["Y", "6c", 0, 0, 0.3847], ["Pb", "3a", 0, 0, 0], ["At", "6c", 0, 0, 0.2195]], "relaxed_in": "r²SCAN+rVV10", "starting_structure": "a guess, made by putting other elements into another crystal's structure, with its cell estimated from like compounds, by learned potentials and a fit to DFT's volumes"}, "ground_state": {"method": "r²SCAN+rVV10", "program": "dft", "energy_above_hull_meV_per_atom": 0, "band_gap_eV": 0.29, "band_gap_with_spin_orbit_eV": 0.0, "magnetic_order": "none"}, "notes_on_the_results": {"notes": ["With the coupling, any gap is under 0.05 eV.", "The remaining notes are on the crystal's structure and ground state.", "Spin–orbit coupling takes the ground state's density of states at the Fermi level from 0.00 to 0.13 per eV per atom."]}, "run_times": {"this_property": ["HSE06 single point with band energies (5 atoms, 100 k-points, bands at 3 k-points): 40 s on 16 vCPUs (Intel Xeon).", "HSE06+SOC single point with band energies (5 atoms, 100 k-points, bands at 1 k-point): 2.8 min on 16 vCPUs (AMD EPYC).", "Together these used 55 vCPU-minutes."]}}